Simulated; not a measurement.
{"formula": "RbIrCdIn2", "space_group": "P4/mmm", "property": "Mössbauer parameters", "of": {"nucleus": "193Ir"}, "method": {"name": "r²SCAN", "program": "dft", "known_error": "These runs use's own PAW data, which differ from the ground state's."}, "notes": ["Spin–orbit coupling is left out, which can move the gradients at and beside Ir and In. In our tests it moved some heavy elements' by next to nothing, and Bi's in Bi₂Se₃ by over half."], "values": {"sites": {"Ir": {"isomer_shift_mm_per_s": -0.17, "quadrupole_splitting_mm_per_s": -0.08, "Vzz_1e21_V_per_m2": -0.53, "asymmetry": 0, "Vzz_axis": "along c (towards a neighbouring Cd)"}}}, "structure": {"cell": {"a": 5.176, "c": 5.364}, "sites": [["Rb", "1a", 0, 0, 0], ["Ir", "1d", 0.5, 0.5, 0.5], ["Cd", "1c", 0.5, 0.5, 0], ["In", "2e", 0, 0.5, 0.5]], "relaxed_in": "r²SCAN", "starting_structure": "a calculated one from the Open Quantum Materials Database"}, "ground_state": {"method": "r²SCAN", "program": "dft", "energy_above_hull_meV_per_atom": 0, "magnetic_order": "none"}, "notes_on_the_results": {"notes": ["The parameters are for atoms at rest. Velocities are for the γ ray of 73 keV. The splitting has the sign of eQVzz, for the ground level's tabulated quadrupole moment Q of +751 mb (Stone, IAEA, INDC(NDS)-0833, 2021).", "By Löwdin's projections in the DFT code, Ir's d orbitals hold 8.27 electrons, and dxy + dx²−y² − (dxz + dyz)/2 − dz² is −0.19, with z along the axis of Vzz. These counts move charge from anions to cations, so they compare only between sites with like neighbours, and to about 0.03 electron. A positive imbalance makes Vzz more positive, but uneven p orbitals, which aren't counted, often outweigh it.", "The isomer shift is against Ir metal, from the density at the nucleus by a straight line that is fitted to the measured shifts of 7 sites. So few sites make the known error itself unsure, and five of them are complex ions, which we calculated in salts of our own choice."]}, "run_times": {"this_property": ["r²SCAN single point with electric field gradients (5 atoms, 2,662 k-points): 35 s on 4 vCPUs (Intel Xeon).", "r²SCAN single point with electric field gradients on a coarser k-mesh as a check (5 atoms, 1,296 k-points): 20 s on 4 vCPUs (Intel Xeon).", "r²SCAN single point (5 atoms, 588 k-points): 29 s on 4 vCPUs (Intel Xeon).", "Together these used 5.6 vCPU-minutes."]}}